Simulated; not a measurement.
{"title": "C (second layer) + Ge (top layer) → C (top layer) + Ge (second layer), on Cl-covered Ge(001)-2×1", "sort": "direct exchange between the top two layers", "process": "epitaxy on Ge from the vapour, or its doping, pretreatment or contamination", "equation": "C (second layer) + Ge (top layer) → C (top layer) + Ge (second layer)", "surface": "Cl-covered Ge(001)-2×1: rows of dimers, eight to a cell. Each dangling bond bears Cl.", "series": [{"series": "direct exchange between the top two layers, as the cover changes (dopant: C; crystal: Ge; face: (001)-2×1)", "what_changes": "the cover", "here": "Cl"}, {"series": "direct exchange between the top two layers, as the crystal changes (dopant: C; face: (001)-2×1; cover: Cl)", "what_changes": "the crystal", "here": "Ge"}, {"series": "direct exchange between the top two layers, as the dopant changes (crystal: Ge; face: (001)-2×1; cover: Cl)", "what_changes": "the dopant", "here": "C"}], "method": {"slab": "The slab has 7 atomic layers, and was built at the bulk's r²SCAN+rVV10 lattice constants. Its lowest two layers are held, as is the underside's ending of H. The top's reconstruction and cover were chosen, and weren't tested against others. For this record DFT relaxed all but the 64 held atoms of the slab's 160 (Ge₁₁₁CH₃₂Cl₁₆), in a periodic cell of 16.00 by 16.00 Å at 90° (2.56 nm²) that is 25 Å high.", "dft": "Plane-wave PAW DFT in our DFT code, with a cutoff of 510 eV (around which the plane waves fade out), the single k-point (0.25, 0.25), Gaussian smearing of 0.02 eV and a dipole correction. Structures were converged on r²SCAN+rVV10's own forces, to 0.03 eV/Å unless a doubt says otherwise, by our optimiser, in which a learned potential only chooses the next point. Each energy is then a single point with a search for lower electronic states, magnetic ones included. The values in HSE06-D3(BJ), rev-vdW-DF2 and RPBE are such single points on r²SCAN+rVV10's structures, and not those methods' own minima or saddles. RPBE has no dispersion term, so can put a state that dispersion binds, as it does a large adsorbed molecule, far too high.", "search": "Paths were searched with the potential PET-MAD (PET-MAD-S 1.6, learned from r²SCAN without spin), with D3(BJ) added. It relaxed 32 chains of images to 2 given ends, and found 31 paths, repeats included. 3 of the lowest paths were then tried in DFT. The record gives one that runs downhill from the gas if there is one, and otherwise the lowest, preferring those without side reactions. Each saddle has a negative curvature in DFT, and was followed down on both sides. A lower path, or another reaction altogether, may exist.", "zero_point_terms": "They are harmonic, from the vibrations of 8 atoms at and around the reacting bonds, with all the others held. Each is for r²SCAN+rVV10's own states, and needn't suit a method whose value is between others.", "warnings": "The optimiser's points go through the program's interface for dynamics, which can warn of a trajectory's energy whenever the search jumps to an unrelated structure. A real change of electronic state at a given structure shows against its single point, and is then listed as a doubt."}, "known_errors": ["This sort of step hasn't been checked against measurements. Where 17 of our saddles' energies from the gas were set against experiments, mostly for small molecules on silicon and metals, r²SCAN+rVV10 was off by 0.38 eV on average (70% of their mean size), and too low in 16. On the same structures the error was 0.30 eV (55%) in rev-vdW-DF2, 0.28 eV (51%) in RPBE.", "In 94 random steps of this kind, a second search with two to four times the tries found a path more than 0.1 eV lower, or one with no barrier, in 6, where barriers averaged 1.0 eV. Six slower ones hadn't ended, and neither search can find a mechanism that wasn't among its routes.", "On our structures, mostly of non-metals, VASP's single points repeated 133 of r²SCAN+rVV10's barriers to 0.008 eV on average (1% of their mean size), and 159 reaction energies to 0.012 eV (1%). A finer k-mesh moved such values by under 0.01 eV on average (under 1%), and by 0.17 eV at most.", "Energies are electronic ones, extrapolated to no smearing, with no zero-point, thermal or entropy terms and no spin–orbit coupling. They hold for this slab and coverage, and the slab's size wasn't varied for this case."], "reacting_bonds": {"site_and_mechanism": "the two bonded atoms swap places directly, with no adatom or vacancy to help"}, "outcome": "Three saddles were found on the path.", "values": [{"quantity": "barrier", "definition": "The energy of saddle 2 less that of the surface before the step. It's the path's largest rise from a minimum to a later saddle.", "eV": {"r²SCAN+rVV10": 2.57, "HSE06-D3(BJ)": 2.68, "rev-vdW-DF2": 2.35, "RPBE": 2.56}, "agreement": "The slab's 3 methods with dispersion span 0.33 eV, or 13% of r²SCAN+rVV10's value.", "zero_point_term_to_add_eV": {"r²SCAN+rVV10": -0.02}}, {"quantity": "reverse barrier", "definition": "The energy of saddle 2 less that of the path's end. It's the largest such rise on the way back from the path's end.", "eV": {"r²SCAN+rVV10": 1.95, "HSE06-D3(BJ)": 2.09, "rev-vdW-DF2": 1.78, "RPBE": 2.0}, "agreement": "The slab's 3 methods with dispersion span 0.31 eV, or 16% of r²SCAN+rVV10's value.", "zero_point_term_to_add_eV": {"r²SCAN+rVV10": -0.03}}, {"quantity": "reaction energy", "definition": "The energy of the path's end less that of the surface before the step. It's negative where the step releases energy. The product is the minimum in which this path ends, and may not be the lowest.", "eV": {"r²SCAN+rVV10": 0.61, "HSE06-D3(BJ)": 0.59, "rev-vdW-DF2": 0.56, "RPBE": 0.56}, "agreement": "The slab's 3 methods with dispersion agree on the sign, and span 0.05 eV, or 8% of r²SCAN+rVV10's value. RPBE, without dispersion, has the same sign as r²SCAN+rVV10.", "zero_point_term_to_add_eV": {"r²SCAN+rVV10": 0.01}}], "rate_constants": {"about": "log₁₀ of rates in s⁻¹ over one saddle at one site, by harmonic transition-state theory. Each takes its method's energies, and r²SCAN+rVV10's quantum vibrations of the atoms that the zero-point terms cover, with those under 50 cm⁻¹ raised to that. The spread is that of the methods with dispersion. It isn't the whole error, since tunnelling, other paths, anharmonic motion and the other atoms' entropy are left out. None is given where a barrier is too low for the theory, or from a molecule that the method binds by under 3kT. They haven't been checked against measurements, and aren't rates of growth or etching.", "tables": [{"of": "From the surface before the step over saddle 2.", "rates": [{"celsius": 300, "log10_per_second": {"r²SCAN+rVV10": -9.2, "HSE06-D3(BJ)": -10.2, "rev-vdW-DF2": -7.2, "RPBE": -9.1}, "spread_in_decades": 3.0}, {"celsius": 400, "log10_per_second": {"r²SCAN+rVV10": -5.8, "HSE06-D3(BJ)": -6.7, "rev-vdW-DF2": -4.2, "RPBE": -5.8}, "spread_in_decades": 2.5}, {"celsius": 500, "log10_per_second": {"r²SCAN+rVV10": -3.3, "HSE06-D3(BJ)": -4.1, "rev-vdW-DF2": -1.9, "RPBE": -3.3}, "spread_in_decades": 2.2}]}, {"of": "Backwards from the path's end over saddle 2.", "rates": [{"celsius": 300, "log10_per_second": {"r²SCAN+rVV10": -3.4, "HSE06-D3(BJ)": -4.6, "rev-vdW-DF2": -1.9, "RPBE": -3.8}, "spread_in_decades": 2.7}, {"celsius": 400, "log10_per_second": {"r²SCAN+rVV10": -0.8, "HSE06-D3(BJ)": -1.8, "rev-vdW-DF2": 0.5, "RPBE": -1.2}, "spread_in_decades": 2.3}, {"celsius": 500, "log10_per_second": {"r²SCAN+rVV10": 1.1, "HSE06-D3(BJ)": 0.2, "rev-vdW-DF2": 2.2, "RPBE": 0.8}, "spread_in_decades": 2.0}]}]}, "states": {"about": "All of these are r²SCAN+rVV10's, unless a key names another method. An atom's number is its place in the cell, and a bonded neighbour is any atom within about 1.3 times the sum of the covalent radii, which at a saddle can be a mere contact. Energies count from the surface before the step, with any arriving gas far away. An imaginary wavenumber is from DFT's curvature along a direction that the optimiser's model gave, so its size is a lower limit. Bader's charges are left out where their basins were doubtful, and on a slab with covalent bonds between like atoms, where their signs can mislead. Löwdin's are on another scale, and are too positive by the electrons that their orbitals miss, as their mean shows. A slab's gap and edges are those of the whole thin slab at its k-points, surface states and underside included, so they aren't the material's own. Those points omit Γ, so they can overstate even the slab's gap, and serve only to compare states. The dipole is the whole cell's, and is positive where its positive end is on top.", "in_order": [{"state": "the surface before the step", "is": "a minimum", "energy_eV": 0.0, "bonded_neighbours_Å": {"C23": "Ge11 2.05, Ge7 2.05, Ge39 2.08, Ge38 2.10", "Ge11": "C23 2.05, Cl159 2.15, Ge27 2.48, Ge12 2.55"}, "loewdin_charges_e": {"C23": -0.68, "Ge11": 0.49, "mean of all atoms": 0.03}, "gap_eV": {"r²SCAN+rVV10": 1.57, "HSE06-D3(BJ)": 1.99}, "band_edges_from_the_vacuum_eV": {"r²SCAN+rVV10": {"highest_filled": -6.58, "lowest_empty": -5.0}, "HSE06-D3(BJ)": {"highest_filled": -6.84, "lowest_empty": -4.85}}, "dipole_e_Å": -2.05}, {"state": "the path's start", "is": "a minimum", "energy_eV": 0.0}, {"state": "saddle 1", "is": "a saddle", "energy_eV": 1.98, "imaginary_wavenumber_per_cm": 31, "bonded_neighbours_Å": {"C23": "Ge11 1.90, Ge39 1.95, Ge7 1.95", "Ge11": "C23 1.90, Cl159 2.15, Ge27 2.56, Ge38 2.61"}, "loewdin_charges_e": {"C23": -0.61, "Ge11": 0.57, "mean of all atoms": 0.03}, "gap_eV": {"r²SCAN+rVV10": 0.4, "HSE06-D3(BJ)": 0.63}, "dipole_e_Å": -2.08, "other_bonds_since_the_reactants": "Ge11–Ge38 formed, and Ge11–Ge12 and C23–Ge38 parted"}, {"state": "intermediate 1", "is": "a minimum", "energy_eV": 1.03, "other_bonds_since_the_reactants": "Ge11–Ge38 and Ge12–C23 formed, and Ge11–Ge12 and C23–Ge38 parted"}, {"state": "saddle 2", "is": "a saddle", "energy_eV": 2.57, "imaginary_wavenumber_per_cm": 212, "bonded_neighbours_Å": {"C23": "Ge11 1.85, Ge39 1.99, Ge12 2.02", "Ge11": "C23 1.85, Cl159 2.14, Ge38 2.47, Ge7 2.77"}, "loewdin_charges_e": {"C23": -0.62, "Ge11": 0.61, "mean of all atoms": 0.03}, "gap_eV": {"r²SCAN+rVV10": 0.59, "HSE06-D3(BJ)": 0.88}, "dipole_e_Å": -2.03, "other_bonds_since_the_reactants": "Ge7–Ge11, Ge11–Ge38 and Ge12–C23 formed, and Ge7–C23, Ge11–Ge12, Ge11–Ge27 and C23–Ge38 parted"}, {"state": "intermediate 2", "is": "a minimum", "energy_eV": 1.08, "other_bonds_since_the_reactants": "Ge7–Ge11, Ge11–Ge38, Ge12–C23 and C23–Ge27 formed, and Ge7–C23, Ge11–Ge12, Ge11–Ge27 and C23–Ge38 parted"}, {"state": "saddle 3", "is": "a saddle", "energy_eV": 2.07, "imaginary_wavenumber_per_cm": 173, "bonded_neighbours_Å": {"C23": "Ge27 1.95, Ge11 1.97, Ge12 2.06", "Ge11": "C23 1.97, Cl159 2.46, Ge38 2.49, Ge7 2.54, Ge39 2.59"}, "loewdin_charges_e": {"C23": -0.46, "Ge11": 0.39, "mean of all atoms": 0.03}, "gap_eV": {"r²SCAN+rVV10": 0.53, "HSE06-D3(BJ)": 0.91}, "dipole_e_Å": -2.07, "other_bonds_since_the_reactants": "Ge7–Ge11, Ge11–Ge38, Ge11–Ge39, Ge12–C23 and C23–Ge27 formed, and Ge7–C23, Ge11–Ge12, Ge11–Ge27, C23–Ge38 and C23–Ge39 parted"}, {"state": "the path's end", "is": "a minimum", "energy_eV": 0.61, "bonded_neighbours_Å": {"C23": "Cl159 1.79, Ge11 2.06, Ge27 2.06, Ge12 2.13", "Ge11": "C23 2.06, Ge39 2.43, Ge38 2.50, Ge7 2.51"}, "loewdin_charges_e": {"C23": -0.48, "Ge11": 0.24, "mean of all atoms": 0.03}, "gap_eV": {"r²SCAN+rVV10": 1.65, "HSE06-D3(BJ)": 2.07}, "dipole_e_Å": -2.01, "other_bonds_since_the_reactants": "Ge7–Ge11, Ge11–Ge38, Ge11–Ge39, Ge12–C23, C23–Ge27 and C23–Cl159 formed, and Ge7–C23, Ge11–Ge12, Ge11–Ge27, Ge11–Cl159, C23–Ge38 and C23–Ge39 parted"}]}, "structures": {"about": "Positions in Å of the reacting groups and the atoms that hold them, with the vacuum along +z. The slab is periodic in its plane, so two bonded atoms may be printed a cell apart. The minima and saddles are r²SCAN+rVV10's.", "the path's start": "Ge7 8.60 4.30 14.94; Ge11 8.59 7.69 14.93; Ge12 11.10 7.94 15.26; C23 8.21 6.00 13.84; Ge27 8.06 9.92 13.96; Ge38 6.35 6.00 12.87; Ge39 9.86 6.00 12.57; Cl159 7.52 7.70 16.81", "saddle 1": "Ge7 8.96 4.16 15.15; Ge11 7.67 7.30 14.43; Ge12 11.22 7.87 15.64; C23 8.81 5.81 14.12; Ge27 8.02 9.78 13.92; Ge38 5.98 6.18 12.79; Ge39 10.08 5.94 12.65; Cl159 6.66 7.27 16.32", "saddle 2": "Ge7 9.03 4.19 15.27; Ge11 7.57 6.41 14.47; Ge12 10.95 7.63 15.10; C23 9.39 6.63 14.27; Ge27 8.04 9.70 14.24; Ge38 5.87 6.05 12.71; Ge39 10.28 6.06 12.58; Cl159 6.63 6.95 16.31", "saddle 3": "Ge7 8.75 4.16 15.36; Ge11 8.03 6.31 14.22; Ge12 10.86 8.02 15.13; C23 8.87 8.06 14.60; Ge27 8.18 9.78 14.01; Ge38 6.01 6.05 12.80; Ge39 9.93 5.99 12.50; Cl159 6.86 7.33 16.14", "the path's end": "Ge7 8.72 4.16 15.33; Ge11 8.20 6.25 14.03; Ge12 10.85 8.00 15.18; C23 8.73 8.00 14.96; Ge27 8.20 9.75 14.03; Ge38 6.04 6.06 12.79; Ge39 10.03 5.99 12.44; Cl159 7.94 8.00 16.57"}, "run_times": ["r²SCAN+rVV10 relaxation in our DFT code, with the learned potential PET-MAD choosing the steps, 4 runs (160 atoms): 140 to 458 s each on 16 vCPUs (AMD EPYC).", "r²SCAN+rVV10 single point in our DFT code, with a search for lower electronic states, 11 runs (160 atoms): 230 to 1,298 s each on 16 vCPUs (AMD EPYC, Intel Xeon).", "search for the step's paths with the learned potential PET-MAD and D3(BJ) (160 atoms): 8,416 s on 16 vCPUs (AMD EPYC).", "r²SCAN+rVV10 search for saddles and their ends in our DFT code, with the learned potential PET-MAD choosing the steps (160 atoms): 3,405 s on 16 vCPUs (AMD EPYC).", "rev-vdW-DF2 single point in our DFT code, with a search for lower electronic states (160 atoms): 245 s on 16 vCPUs (Intel Xeon).", "RPBE single point in our DFT code, with a search for lower electronic states (160 atoms): 368 s on 16 vCPUs (Intel Xeon Platinum 8488C).", "a run of our DFT code that needed more memory, 2 runs (160 atoms): 634 to 822 s each on 16 vCPUs (AMD EPYC).", "HSE06-D3(BJ) single point in our DFT code, with a search for lower electronic states (160 atoms): 1,035 s on 32 vCPUs (AMD EPYC).", "rev-vdW-DF2 single points on 4 structures in our DFT code, with a search for lower electronic states (160 atoms): 2,231 s on 16 vCPUs (Intel Xeon).", "RPBE single points on 4 structures in our DFT code, with a search for lower electronic states (160 atoms): 2,010 s on 16 vCPUs (Intel Xeon).", "HSE06-D3(BJ) single points on 4 structures in our DFT code, with a search for lower electronic states (160 atoms): 12,998 s on 32 vCPUs (Intel Xeon).", "r²SCAN+rVV10 force constants by finite differences in our DFT code, 5 runs (160 atoms): 1,281 to 3,910 s each on 16 vCPUs (AMD EPYC, Intel Xeon)."]}